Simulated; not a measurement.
{"formula": "Tb2Cr2C3", "space_group": "C2/m", "property": "phonon-limited electrical resistivity", "method": {"name": "An attempt at harmonic phonons and their coupling to the electrons by linear response in r²SCAN, without spin–orbit coupling, and then at the Boltzmann equation, whose result our own script scales to the converged plasma energy", "program": "our DFT code", "known_error": "In our tests it gave 0.35 to 1.6 times the measured resistivities of 37 compounds, and typically 0.85 times, but no crystal in those tests has 4f moments."}, "notes": ["The 4f moments of Tb, which would scatter the carriers too, are left out.", "The remaining notes are on the crystal's structure and ground state.", "Tb is calculated as trivalent, with its 4f electrons held in the core, so their moment and levels are left out. Its PAW file is pslibrary's, regenerated with an added f projector that was set by agreement with VASP.", "r²SCAN can give a metal moments that are too large, or that the real one lacks, and can choose the wrong order."], "caution": "Some of these results are doubtful; see the notes after them.", "structure": {"cell": {"a": 10.386, "b": 3.405, "c": 5.572, "beta": 105.56}, "sites": [["Tb", "4i", 0.3951, 0, 0.6824], ["Cr", "4i", 0.1567, 0, 0.8916], ["C", "2a", 0, 0, 0], ["C", "4i", 0.2881, 0, 0.2266]], "relaxed_in": "r²SCAN", "starting_structure": "a calculated one from the Materials Project"}, "values": {"resistivity_300K_microohm_cm": null}, "ground_state": {"method": "r²SCAN", "program": "our DFT code", "energy_above_hull_meV_per_atom": 0, "magnetic_order_without_4f_moments": "antiferromagnetic"}, "notes_on_the_results": {"notes": ["No value is given. The ground state has moments, which a run in PBEsol didn't keep, and this calculation is of the crystal without them.", "The run's numbers follow all the same. They may be far off.", "Our DFT code relaxed the crystal again in r²SCAN, where its volume is 0.7% smaller. Linear response gave its harmonic phonons and their coupling to the electrons, on a mesh that stands for a supercell 12 Å wide. The electrons' smearing of 0.4 eV, with which the phonons were calculated, can hide a weak charge-density wave. For the sums over the Fermi surface, the phonons and their coupling were interpolated onto a much denser mesh.", "By the Boltzmann equation, phonons give a perfect crystal 86.8 μΩ cm at 300 K, as the inverse of its mean conductivity. Its principal values are 63.8 along b, 84.5 at 25° to a and 142 at 40° to c.", "Carriers, in r²SCAN: a plasma energy of 2.71 eV, 0.59 states per eV per atom at the Fermi level, and a root mean square speed of 0.25 × 10⁶ m/s. The plasma energy is a root mean square over directions. Its principal values are 2.14 at 37° to c, 2.76 at 22° to a and 3.13 along b.", "Scattering: λ = 0.60, and λ_tr = 0.66 with each collision counted by how much it turns the current. Half of λ_tr comes from phonons under 23.7 meV. The lifetime, by Drude's formula, is 7.68 fs.", "In μΩ cm, the resistivity is 1207 λ_tr over the square of the plasma energy in eV, times 0.84 for how fully 300 K excites the phonons, and times 0.96 for the rest: the current favours the states that scatter least, and the bands change within kT of the Fermi level. With only the temperature and the phonons' excitation changed, as in Ziman's formula, it rises by 0.432% per K at 300 K, and falls to 9.99 μΩ cm at 77 K, where that formula errs high. Half of the resistivity at 77 K comes from phonons under 12.1 meV.", "The mean free path, weighted by the current, is 2.23 nm. That is so short that a real crystal's resistivity would begin to saturate, below this value. A square wire 8 nm wide along b, the best of three directions at right angles, would have 77.0 μΩ cm, if its walls scatter every electron diffusely. Wires in other directions may differ: in our two tests on cubic metals, they gave up to 7% more in NiAl, and about twice as much in ReO₃.", "By Drude's formula, the resistivity is scaled from the plasma energy on the Fermi surface's mesh to the converged one. The mean free path isn't scaled, and its change with the mesh isn't given. With an eighth of the points on the mesh for the Fermi surface, the resistivity comes out within 1%, and the wire's differs by 1%. The full mesh's density of states is within 3% of the converged one. The phonons' own mesh wasn't refined. At q = (0, 0, 0.5), q = (0.5, 0.5, 0) and q = (1, 0, −0.5) in the reciprocal axes of the cell that is given, where a distortion would double the primitive cell, the phonons are merely interpolated, so an instability there could be missed."]}, "run_times": {"this_property": ["Our DFT code, r²SCAN single point (7 atoms, 108 k-points): 11 s on 4 vCPUs (Intel Xeon).", "Our DFT code, r²SCAN single point (7 atoms, 972 k-points): 9 s on 16 vCPUs (Intel Xeon).", "Our DFT code, r²SCAN relaxation (7 atoms, 432 k-points, 6 steps): 32 s on 16 vCPUs (Intel Xeon).", "Our DFT code, r²SCAN DFPT electron–phonon coupling with its ground state, Boltzmann resistivity and Eliashberg equations (7 atoms, 432 k-points, 16-point q-mesh, 8,192-point fine k- and q-mesh): 61 min on 60 vCPUs (Intel Xeon).", "Together these used 61 vCPU-hours."]}}